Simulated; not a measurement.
{"formula": "Tm4O4(BO3)Cl", "space_group": "P2_1/c", "property": "point defect", "of": {"defect": "N on O's site", "site": ["O", "4e", 0.2705, 0.1091, 0.9559]}, "method": {"name": "r²SCAN supercell at one k-point, searched from several starting structures in PBEsol, relaxed in VASP, given its energies by single points in our DFT code, corrected for its size, and set against HSE06's band edges", "program": "VASP 6.6.1 for the supercells' structures, with our DFT code for their energies, our DFT code for the band edges and the permittivity, our DFT code for the search for higher spins, and pydefect 0.10.1 for the correction", "known_error": "Twenty-four acceptors' levels were 0.26 eV from measured ones on average, and mostly too deep; formation energies were 0.5 eV off for Schottky and Frenkel pairs, nearly all in halides, and a like calculation of neutral oxygen vacancies was 0.8 eV off. All those tests but the oxygen vacancies' had VASP's energies for the supercells, and not our DFT code's. For those energies the cells weren't relaxed again in our DFT code, which would usually change the energies only slightly. A capture's relaxation and emission peak are more sensitive to that."}, "notes": ["Aligned by the mean electrostatic potential, HSE06's valence-band top lies 0.73 eV below r²SCAN's, and its conduction-band bottom 0.27 eV above r²SCAN's, whose gap is 5.53 eV with the supercell's settings. The 4f electrons of Tm are held in the core, so any band edge, level or trapping that they would bring is left out. Unless it is said below, a deep level stays put while those edges move, so its depth changes by that edge's shift.", "The remaining notes are on the crystal's structure and ground state.", "Tm is calculated as trivalent, with its 4f electrons held in the core, so their moment and levels are left out. Its PAW file is pslibrary's, regenerated with an added f projector that was set by agreement with VASP.", "Tm's empty 4f level may really lie below the conduction band, and narrow the gap.", "The gap in r²SCAN is usually too narrow, unless a real 4f level lies inside it."], "caution": "Some of these results are doubtful; see the notes after them.", "structure": {"cell": {"a": 8.403, "b": 7.875, "c": 11.953, "beta": 118.92}, "sites": [["Tm", "4e", 0.0677, 0.1403, 0.4184], ["Tm", "4e", 0.0722, 0.6169, 0.4067], ["Tm", "4e", 0.295, 0.1239, 0.7768], ["Tm", "4e", 0.3178, 0.6147, 0.7778], ["B", "4e", 0.3701, 0.1317, 0.0859], ["O", "4e", 0.04, 0.1226, 0.5971], ["O", "4e", 0.0765, 0.6205, 0.5928], ["O", "4e", 0.1809, 0.1176, 0.2825], ["O", "4e", 0.1874, 0.6374, 0.2716], ["O", "4e", 0.2705, 0.1091, 0.9559], ["O", "4e", 0.3869, 0.2072, 0.6334], ["O", "4e", 0.4415, 0.5022, 0.6674], ["Cl", "4e", 0.3802, 0.6552, 0.0293]], "relaxed_in": "r²SCAN", "starting_structure": "a calculated one from the Materials Project"}, "values": {"host_band_gap_eV": 6.53, "stable_charges": null, "transition_levels": [{"charges": "+3/+2", "above_valence_band_eV": null, "below_conduction_band_eV": null}, {"charges": "+2/+1", "above_valence_band_eV": null, "below_conduction_band_eV": null}, {"charges": "+1/0", "above_valence_band_eV": null, "below_conduction_band_eV": null}, {"charges": "0/-1", "above_valence_band_eV": 2.43, "below_conduction_band_eV": 4.1}], "formation_energy_with_fermi_level_at_valence_band_top_eV": {"+3": null, "+2": 0.09, "+1": null, "0": 2.62, "-1": 5.05}, "formation_energy_with_fermi_level_in_mid_gap_eV": 1.78, "growth_for_these_energies": {"favours_the_defect": "most", "chemical_potentials_from_elements_at_0_K_eV": {"N": -1.03, "O": -3.6}, "in_equilibrium_with": ["N₂ gas at 1000 K and 1 bar", "solid Tm₂O₃ from the Materials Project", "solid TmBO₃ (structure by analogy)", "solid BN from the Materials Project"]}, "unpaired_electrons": {"+3": null, "+2": 1, "+1": null, "0": 1, "-1": 0}, "capture_of_a_carrier": {"charge_before": 0, "captures": "electron", "zero_phonon_line_eV": 4.1, "relaxation_energy_eV": null, "mean_phonon_energy_meV": null, "huang_rhys_factor": null, "classical_barrier_to_nonradiative_capture_eV": null, "emission_peak_if_radiative_eV": null, "emission_width_at_300_K_eV": null}}, "ground_state": {"method": "r²SCAN", "program": "our DFT code", "energy_above_hull_meV_per_atom": 2, "magnetic_order_without_4f_moments": "none"}, "notes_on_the_results": {"notes": ["Charges from +3 to −1 were calculated, in a supercell of 104 atoms whose images lie 11.5 Å apart. There, at one mean-value k-point, away from Γ, VASP relaxed 18 defect structures with PBEsol, and then, with r²SCAN, the best at each charge that the defect held. A relaxation stops, often at its first step in the second functional, once it is predicted to gain under 4 meV more in the first or 8 meV in the second, and that gain is counted. One that runs out of steps may have up to 50 meV left. The size correction (after Kumagai and Oba) uses a static permittivity of 9.2 to 12.7 by axis. Of three sites it is on the one that is lowest at a charge of −1, by 0.48 and 0.71 eV in PBEsol. Its other charges were started only there, and on another site its levels may differ. Of the seven sites that O has, only three were calculated.", "The formation energies and levels are from single points in our DFT code with r²SCAN, at the same k-point, on the structures that VASP relaxed: the perfect cell's and the defect's at charges of +3, +2, +1, 0 and −1. The elements' energies are our DFT code's too, as the chemical potentials are. The structures, the spins, the orbitals that decide which states count and the relaxation that follows a capture are VASP's. So are r²SCAN's own gap and band edges above, and the energy by which the perfect crystal traps a carrier, which therefore compares only roughly with the energies here. Our DFT code holds the 4f electrons of Tm in the core too, with an f projector that was set by agreement with VASP.", "At a charge of −1, it has 1 B at 1.39 Å and 1 Tm at 2.19 Å, where O had 1 B at 1.37 Å and 1 Tm at 2.25 Å. At a charge of 0, with one unpaired electron and 62% of the atoms' spin on one N, it has 1 B at 1.41 Å, where O had 1 B at 1.37 Å. At a charge of +1, it has 1 B at 1.50 Å, 1 O at 1.54 Å and 1 Tm at 2.27 Å, where O had 1 B at 1.37 Å and 1 Tm at 2.31 Å, and lies 0.5 Å off the site. At a charge of +2, with one unpaired electron and 72% of the atoms' spin on one N and one O, it has 1 O at 1.41 Å and 1 B at 1.50 Å, where O had 1 B at 1.37 Å, and lies 0.4 Å off the site, and one O atom has moved 0.9 Å towards the defect's site. At a charge of +3, with two unpaired electrons and 65% of the atoms' spin on one N and one O, it has 1 O at 1.31 Å and 1 B at 1.58 Å, where O had 1 B at 1.37 Å, and lies 0.3 Å off the site, and one O atom has moved 1.1 Å towards the defect's site.", "The competing phases have Tm only as trivalent, so a real phase with another valence could raise the defect's least cost. These energies put the crystal 2 meV per atom above its competing phases of other formulas, which is within the functional's error, so it is taken as level with them, which narrows the chemical potentials' range or fixes them.", "Where a closed shell's last filled and first empty orbitals lay close in energy and were at least partly localised, our DFT code relaxed it in r²SCAN both without spin and as a triplet. For the charge of +3, where they lay 0.34 eV apart, the triplet was then relaxed in VASP too, and there it lies 0.16 eV lower than the closed shell, and so takes its place. No state with opposed spins and no net moment was sought.", "At a charge of 0 the defect can capture an electron from the conduction-band bottom, which frees 4.10 eV. The energy that the atoms then give to phonons is too sensitive to the small forces that were left on the initial structure, so it isn't given, and nor is what follows from it. Any error in HSE06's gap passes into these energies. The electron is taken from its band's edge, though by this method it first traps itself in this crystal, by perhaps 0.82 eV, which would lower the zero-phonon line by as much.", "This method gives each carrier all of its band edge's move from r²SCAN to HSE06, or none of it, though a carrier may really take a part. Carriers that several atoms near the defect share are given none, which may leave the calculated state too low at a charge of +3 and +2. So the energy at a charge of +3 turns on that, and isn't settled. That leaves the list of stable charges and the level (+3/+2) unsettled.", "Cl₂, N₂ and O₂ are taken as no richer than at 1000 K and 1 bar, and all else is at 0 K. With the Fermi level less than 1.49 eV below the conduction-band bottom its energy is below zero, so it would form until it had pushed the Fermi level back.", "By this method, the last hole at a charge of +3 is bound hardly more deeply, if at all, than one that traps itself in the perfect crystal, which gains 0.88 eV with its self-interaction avoided. So it may belong or pass to the host, and that charge may not be stable. The charge +1 came out stable by no more than this method's error, so it may not be stable at all. Each charge's spin was chosen at a k-point that splits degenerate levels, and in PBEsol unless another came close there or a triplet was run as above, so a higher one may be the true one. Only the nearest neighbours are listed, so longer bonds may be left out. HSE06 often makes so wide a gap too narrow, by a few tenths of an eV or, in the widest, by over 2 eV, so levels may lie further from one edge or both than is given, and one just inside the true gap may be missed. The edges' error also passes into the formation energies of charged states, and of those with a shallow or localised carrier.", "With two or more holes, this defect may have a lower structure than the search found, since the atoms around it can then bond or move in more ways than were tried. So the values that this is likeliest to change aren't given, and the others are for the structures that were found."]}, "run_times": {"this_property": ["Our DFT code, r²SCAN single point (52 atoms, 18 k-points): 16 s on 16 vCPUs (AMD EPYC).", "Our DFT code, HSE06 single point with band energies (52 atoms, 12 k-points, bands at 1 k-point): 3.5 min on 32 vCPUs (AMD EPYC).", "Our DFT code, r²SCAN single point with band energies (52 atoms, 30 k-points, bands at 4 k-points): 17 s on 16 vCPUs (AMD EPYC).", "Our DFT code, r²SCAN DFPT Γ-point phonons, permittivity and Born charges with their ground state (52 atoms, 18 k-points, 32-point k-mesh for the field's response in a reduced basis): 62 min on 16 vCPUs (AMD EPYC).", "pydefect, finite-size charge corrections, 24 runs: 2 to 3 s each on 4 vCPUs, summing to 55 s.", "Our DFT code, r²SCAN relaxation of a supercell's atoms, to compare its spins, 2 runs (104 atoms, 1 k-point, 5 steps): 6.4 min and 15 min (spin-polarised) on 4 vCPUs (Intel Xeon).", "Our DFT code, r²SCAN single point, 6 runs (104 atoms, 1 k-point): from 13 s (charged cell) to 76 s (spin-polarised, charged cell) on 16 vCPUs (Intel Xeon), summing to 4.1 min.", "Its runs, timed or not, include those on the perfect crystal, and any on an element, but not those behind its hull of competing phases."]}}